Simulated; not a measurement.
{"formula": "NaGa(NH2)4", "space_group": "P2_1/c", "property": "relaxed structure and formation energy", "method": {"name": "r²SCAN+rVV10", "program": "dft", "known_error": "On layered crystals in our tests, it missed measured formation enthalpies by 0.08 eV per atom and volumes by 1.9% on average. Its competing phases and elements may have used any of our builds. Put on one zero, their energies agreed within 0.13 meV per atom in nine of ten, but about one magnetic run in fifty ended in another state."}, "notes": ["The hull is built from a list of measured and predicted phases of these elements, in the same method. Most of those were relaxed by a learned potential and then loosely by DFT, which in a few left the potential's cell as it was.", "The formation energy leaves out zero-point energy, which matters with so much hydrogen, and in our tests those of compounds rich in N–H bonds lay 0.06 to 0.19 eV per atom below their measured enthalpies.", "A label such as N1 counts that element's sites, in the structure's order.", "The formation energy is relative to bcc Na, α-Ga, N₂ molecules and H₂ molecules.", "The gap in r²SCAN+rVV10 is typically 20 to 30% too narrow, by our tests."], "caution": "Some of these results are doubtful; see the notes after them.", "values": {"formation_energy_eV_per_atom": -0.433, "energy_above_hull_meV_per_atom": 1, "cohesive_energy_eV_per_atom": 3.44, "band_gap_eV": 3.42, "gap_is_direct": false, "least_direct_gap_eV": 3.43, "density_g_per_cm3": 1.95, "volume_Å3_per_atom": 9.55, "magnetic_order": "none", "dimensions_of_bonding": 2, "is_polar": false, "nearest_neighbours_Å": {"N–H": 1.01, "Ga–N": 1.92, "Na–N": 2.38}, "neighbours": {"Na": "4 N at 2.38 to 2.48 Å [NaN₄, with angles of 77 to 134°]", "Ga": "4 N (2 at 1.92 and 2 at 1.93 Å) [GaN₄ tetrahedron, angles 102 to 117°]", "N1, N2, N3 and N4": "2 H at 1.01 to 1.02 Å (103 to 106° apart), 1 Ga at 1.92 to 1.93 Å and 1 Na at 2.38 to 2.48 Å", "H1, H4 and H8": "1 N at 1.02 Å, facing 1 N at 2.53 to 2.66 Å (N–H···N 133 to 162°)", "H2, H3, H5 and H6": "1 N at 1.01 to 1.02 Å, facing 1 N at 2.79 to 3.00 Å (N–H···N 131 to 164°, beyond van der Waals contact)", "H7": "1 N at 1.02 Å, facing 1 N at 3.00 Å (N–H···N 139°, beyond van der Waals contact)"}, "shortest_distances_of_other_pairs_Å": {"Na–Ga": 3.1}, "lowest_mixture_of_other_formulas": [{"formula": "NH3", "space_group": "P2_13", "share_of_atoms": 0.571, "formation_energy_eV_per_atom": -0.365, "structure_is_from": "the Materials Project"}, {"formula": "NaNH2", "space_group": "Fddd", "share_of_atoms": 0.286, "formation_energy_eV_per_atom": -0.436, "structure_is_from": "the Materials Project"}, {"formula": "GaN", "space_group": "P6_3mc", "share_of_atoms": 0.143, "formation_energy_eV_per_atom": -0.713, "structure_is_from": "the Materials Project"}], "energy_above_that_mixture_meV_per_atom": 1}, "measured": ["Measured: volume 10.40 Å³/atom (diffraction)."], "structure": {"cell": {"a": 7.211, "b": 5.69, "c": 13.078, "beta": 94.91}, "sites": [["Na", "4e", 0.1888, 0.3241, 0.1725], ["Ga", "4e", 0.2776, 0.6597, 0.3568], ["N", "4e", 0.0834, 0.7581, 0.4402], ["N", "4e", 0.2294, 0.7456, 0.2154], ["N", "4e", 0.2508, 0.177, 0.8555], ["N", "4e", 0.5266, 0.7521, 0.403], ["H", "4e", 0.1117, 0.5757, 0.9657], ["H", "4e", 0.0967, 0.6602, 0.5056], ["H", "4e", 0.191, 0.2366, 0.918], ["H", "4e", 0.0984, 0.6931, 0.6962], ["H", "4e", 0.3181, 0.8692, 0.1918], ["H", "4e", 0.3718, 0.2681, 0.8535], ["H", "4e", 0.53, 0.5729, 0.92], ["H", "4e", 0.4361, 0.1734, 0.0283]], "relaxed_in": "r²SCAN+rVV10", "before_relaxation": {"source": "a calculated one from the Materials Project", "space_group": "P2_1/c", "cell": {"a": 7.482, "b": 6.45, "c": 13.47, "beta": 96.47}, "sites": [["Na", "4e", 0.2448, 0.2226, 0.1853], ["Ga", "4e", 0.2438, 0.643, 0.3423], ["N", "4e", 0.0447, 0.7363, 0.4116], ["N", "4e", 0.1831, 0.695, 0.2014], ["N", "4e", 0.2484, 0.1567, 0.8515], ["N", "4e", 0.4816, 0.7496, 0.3938], ["H", "4e", 0.0444, 0.6063, 0.9227], ["H", "4e", 0.0567, 0.6732, 0.4817], ["H", "4e", 0.1228, 0.2114, 0.8617], ["H", "4e", 0.1413, 0.6583, 0.6816], ["H", "4e", 0.2851, 0.6636, 0.159], ["H", "4e", 0.3306, 0.2116, 0.9114], ["H", "4e", 0.4725, 0.5923, 0.8996], ["H", "4e", 0.4878, 0.2014, 0.0338]]}}, "notes_on_the_results": {"notes": ["DFT reaches this structure both by itself and after a learned potential has taken the relaxation's first steps. No distortion of lower symmetry was looked for, except any that an order of spins or orbitals brings, so the crystal may be unstable against one.", "The crystal's relaxation moved far from the starting structure.", "Through its 4 N, Na shares an edge with 1 Ga, and corners with 2 Ga. Through its 4 N, Ga shares an edge with 1 Na, and corners with 2 Na.", "The strongest bonds, judged by their lengths, form layers, and the shortest contact between those is H–H at 2.09 Å. Between atoms other than H it is N–N at 3.43 Å.", "No moments survive from a start with parallel spins.", "The band gap is indirect, from a point near k = (0.12, 0.02, −0.43) to Γ. At their nearest, the two edges' k-points lie 0.22 Å⁻¹ apart. The least direct gap lies at Γ. Here k is in the reciprocal axes of the conventional cell."]}, "run_times": {"relaxation_and_ground_state": ["The learned potential PET-MAD, first guess at the structure, which DFT may not use (56 atoms): 33 s on 4 vCPUs (Intel Xeon).", "r²SCAN+rVV10 single point, 2 runs (56 atoms, 18 k-points, spin-polarised): 11 to 13 s each on 16 vCPUs (AMD EPYC).", "r²SCAN+rVV10 relaxation, 5 runs (56 atoms): from 9 s (12 k-points, 2 steps) to 34 s (18 k-points, 15 steps) on 16 vCPUs (AMD EPYC), summing to 1.7 min.", "r²SCAN+rVV10 single point with band energies, 3 runs (56 atoms, 24 k-points): from 8 s (bands at 17 k-points) to 20 s (bands at 72 k-points) on 16 vCPUs (AMD EPYC), summing to 39 s.", "Together these used 46 vCPU-minutes."]}}